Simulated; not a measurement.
{"formula": "LaSn2", "space_group": "Cmmm", "property": "surface energy and work function", "of": {"face": "(0 1 0)", "termination": "Sn, with La at 0.84 Å beneath it as cut"}, "method": {"name": "r²SCAN on a slab", "program": "dft", "known_error": "In our r²SCAN tests, work functions were 0.2 eV too low on average and up to 0.7 (37 faces of 16 crystals), and five elements' mean surface energies within 21% of measurement; compounds' are untested."}, "notes": ["The surface stress is rough: in our test on one face of a metal, it went from 0.8 to 1.9 N/m with the mesh and the thickness.", "The cut breaks 19.0 La–Sn (3.64 Å) and 9.5 Sn–Sn (2.99 Å) bonds per nm², for the two new faces together.", "The slab is bare and stoichiometric. A learned potential (PET-OMat) chose its cut and starting positions, from which r²SCAN relaxed it. A reconstruction may have been missed, and no other thickness was tried.", "The values leave out spin–orbit coupling."], "values": {"surface_energy_J_per_m2": 0.71, "work_function_eV": 3.18, "tensile_surface_stress_averaged_over_directions_N_per_m": -1.7, "outer_atoms_move_out_from_slab_middle_A": {"Sn": -0.8}}, "structure": {"cell": {"a": 4.518, "b": 16.908, "c": 4.665}, "sites": [["La", "4i", 0, 0.3575, 0], ["Sn", "2a", 0, 0, 0], ["Sn", "2c", 0.5, 0, 0.5], ["Sn", "4j", 0, 0.1919, 0.5]], "relaxed_in": "r²SCAN", "starting_structure": "a calculated one from the Materials Project", "slab": {"atoms": 12, "thickness_A": 16.9, "surface_cell": {"a": 4.52, "b": 4.67, "gamma": 90.0}}}, "ground_state": {"method": "r²SCAN", "program": "dft", "energy_above_hull_meV_per_atom": 15, "magnetic_order": "none"}, "run_times": {"this_property": ["The learned potential PET-OMat, first guess at the structure, which DFT may not use (6 atoms): 9 s on 4 vCPUs (AMD EPYC).", "The learned potential PET-OMat, screening and relaxations of candidate slabs, 3 runs (at most 112 atoms): from 40 s (1 face) to 3.0 min (14 faces) on 16 vCPUs (Intel Xeon), summing to 4.4 min.", "r²SCAN relaxation in a fixed cell, 6 runs (cell with vacuum): from 19 s (12 atoms, 64 k-points, 6 steps) to 2.6 min (36 atoms, 24 k-points, 12 steps) on 16 vCPUs (AMD EPYC), summing to 9.5 min.", "r²SCAN single point, 11 runs: from 17 s (12 atoms, 144 k-points, cell with vacuum) to 97 s (48 atoms, 48 k-points, cell with vacuum) on 16 vCPUs (AMD EPYC), summing to 8.8 min.", "Together these used 6.1 vCPU-hours.", "These runs were for 6 cuts of its faces together."]}}